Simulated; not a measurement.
{"formula": "Mn2Al3", "space_group": "P-1", "property": "electric field gradients and quadrupole couplings", "method": {"name": "r²SCAN", "program": "dft", "known_error": "In our tests on 74 crystals, none a known magnet or with a U, 83 quadrupole couplings lay typically 10% from the measured ones, but small ones can be far off, and in four salts with nearly degenerate d orbitals Fe's Mössbauer splittings were mostly 1.6 to 3 times too large."}, "notes": ["The gradients are for atoms at rest. Vzz is the tensor's principal value of largest size. A coupling is the size of eQVzz/h, for the isotope's tabulated quadrupole moment Q (Stone, IAEA, INDC(NDS)-0833, 2021). A site's number counts its element's sites in the structure's order.", "The gradients are those of the magnetic state, whose order, uneven filling of the orbitals or slight distortion can give a site a gradient or an asymmetry that the structure's symmetry forbids. Where it makes a site's atoms differ, the largest is given. An NQR line leaves out the hyperfine field of that order, which would split it.", "The remaining notes are on the crystal's structure and ground state.", "r²SCAN can give a metal moments that are too large, or that the real one lacks, and can choose the wrong order.", "r²SCAN's large moments on Mn made several metals' volumes over 5% too large in our tests."], "caution": "Some of these results are doubtful; see the notes after them.", "values": {"sites": {"Mn1": {"Vzz_1e21_V_per_m2": -2.68, "asymmetry": 0.85, "isotope": "55Mn", "quadrupole_coupling_size_MHz": 21.4, "highest_NQR_line_MHz": 5.79}, "Mn2": {"Vzz_1e21_V_per_m2": -3.12, "asymmetry": 0.66, "isotope": "55Mn", "quadrupole_coupling_size_MHz": 24.9, "highest_NQR_line_MHz": 6.98}, "Al1": {"Vzz_1e21_V_per_m2": 2.18, "asymmetry": 0.24, "Vzz_axis": "at 86° to its shortest bond (to Mn)", "isotope": "27Al", "quadrupole_coupling_size_MHz": 7.71, "highest_NQR_line_MHz": 2.29}, "Al2": {"Vzz_1e21_V_per_m2": 0.58, "asymmetry": 0.9, "Vzz_axis": "at 21° to its shortest bond (to Al)", "isotope": "27Al", "quadrupole_coupling_size_MHz": 2.07, "highest_NQR_line_MHz": 0.557}, "Al3": {"Vzz_1e21_V_per_m2": -1.02, "asymmetry": 0.28, "Vzz_axis": "at 13° to its shortest bond (to Mn)", "isotope": "27Al", "quadrupole_coupling_size_MHz": 3.63, "highest_NQR_line_MHz": 1.07}}}, "structure": {"cell": {"a": 4.748, "b": 4.77, "c": 7.096, "alpha": 82.78, "beta": 71.03, "gamma": 68.47}, "sites": [["Mn", "2i", 0.0457, 0.2525, 0.4056], ["Mn", "2i", 0.3379, 0.7562, 0.8094], ["Al", "2i", 0.1445, 0.7518, 0.208], ["Al", "2i", 0.2472, 0.2523, 0.0071], ["Al", "2i", 0.4561, 0.2493, 0.5936]], "relaxed_in": "r²SCAN", "starting_structure": "a calculated one from the Alexandria database"}, "ground_state": {"method": "r²SCAN", "program": "dft", "energy_above_hull_meV_per_atom": 31, "magnetic_order": "antiferromagnetic"}, "notes_on_the_results": {"notes": ["By Löwdin's projections, Al1's p orbital along the axis of Vzz holds 0.68 electrons, and the two across it 0.87 each on average; Al2's p orbital along the axis of Vzz holds 0.75 electrons, and the two across it 0.83 each on average; Al3's p orbital along the axis of Vzz holds 0.91 electrons, and the two across it 0.81 each on average. These counts move charge from anions to cations, so they compare only between sites with like neighbours, and to about 0.03 electron. In our tests an imbalance of under 0.2 electron followed the gradient poorly.", "At Mn1 and Mn2, a coarser mesh of k-points may change the gradient by up to a quarter, or by 0.04 × 10²¹ V/m² where it is small.", "Where the asymmetry is near 1, Vzz's sign and axis say little.", "The remaining notes are on the crystal's structure and ground state.", "The crystal's relaxation began in space group Fdd2 with 10 atoms in the primitive cell, and didn't keep that symmetry.", "Against the structure on which the magnetic orders were first compared, the lowest one's relaxation strains the crystal by up to 7.5% and shifts atoms by up to 0.34 Å."]}, "run_times": {"this_property": ["r²SCAN single point with electric field gradients, 2 runs (20 atoms, spin-polarised): 28 s (315 k-points) and 98 s (672 k-points) on 16 vCPUs (AMD EPYC).", "r²SCAN single point (20 atoms, 315 k-points, spin-polarised): 81 s on 16 vCPUs (AMD EPYC).", "Together these used 55 vCPU-minutes."]}}